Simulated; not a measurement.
{"formula": "Ag2HgSiSe2S2", "space_group": "Fmm2", "property": "Bader charges", "method": {"name": "r²SCAN, with Bader's analysis of the density", "program": "our DFT code", "known_error": "In our tests on over 100 crystals, our DFT code's and VASP's mean charges of an element differed by 0.01 e in the median, and by about 0.3 e at most, in perchlorates, where our DFT code's match a calculation with all the electrons."}, "notes": ["A Bader charge is not an oxidation state: in a salt it's usually smaller, and in an alloy it also counts how the atoms share the space.", "Our own script averages the atoms' charges, and gives any maximum of the density on a bond between two like atoms of a non-metal or metalloid to those atoms.", "The values leave out spin–orbit coupling.", "The remaining notes are on the crystal's structure and ground state.", "r²SCAN puts Cu's and Ag's filled d levels too high, so such a compound's gap is typically 0.6 to 1.1 eV too narrow, and can close."], "values": {"mean_charges_e": {"Ag": 0.4, "Hg": 0.54, "Si": 2.43, "Se": -0.82, "S": -1.06}, "mean_basin_volumes_Å3": {"Ag": 22.7, "Hg": 26.3, "Si": 7.4, "Se": 30.1, "S": 27.0}}, "structure": {"cell": {"a": 8.013, "b": 8.198, "c": 11.757}, "sites": [["Ag", "8b", 0.25, 0.25, 0], ["Hg", "4a", 0, 0, 0.2456], ["Si", "4a", 0, 0, 0.7285], ["Se", "8c", 0, 0.2166, 0.8525], ["S", "8d", 0.2166, 0, 0.6229]], "relaxed_in": "r²SCAN", "starting_structure": "a calculated one from the Open Quantum Materials Database"}, "ground_state": {"method": "r²SCAN", "program": "our DFT code", "energy_above_hull_meV_per_atom": 41, "magnetic_order": "none"}, "run_times": {"this_property": ["Our DFT code, r²SCAN single point with Bader charges (8 atoms, 200 k-points): 25 s on 4 vCPUs (AMD EPYC)."]}}